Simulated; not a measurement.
{"formula": "Y4N2Se2S", "space_group": "C2/m", "property": "dielectric response", "method": {"name": "r²SCAN perturbation theory, at 0 K", "program": "dft", "known_error": "In our tests against measurements, in r²SCAN, electronic permittivities of main-group and closed-shell compounds were typically 4% too high (65 crystals), and static ones under 20 were 4% off (85, mostly measured at room temperature)."}, "notes": ["The indices and the reflectance, at normal incidence, hold well below the gap and above the vibrations, and the polarisability is by Clausius and Mossotti's relation. A single permittivity is a mean over directions, and the single index and the reflectance follow from the mean electronic permittivity. The principal indices are listed lowest first, and the birefringence is their spread.", "Tensors have x along a and y in the plane of a and b, and a Born tensor is that of the atom at its site's listed position, with a row for each direction of the field. An element's sites are numbered in the structure's order.", "The listed frequencies are harmonic, at Γ and transverse, with each degenerate set given once. Stability away from Γ wasn't calculated.", "The remaining notes are on the crystal's structure and ground state.", "The gap in r²SCAN is typically 20 to 30% too narrow, by our tests."], "caution": "Some of these results are doubtful; see the notes after them.", "values": {"static_permittivity": 14.7, "electronic_permittivity": 6.18, "ionic_permittivity": 8.47, "refractive_index": 2.49, "principal_refractive_indices": [2.43, 2.496, 2.532], "birefringence": 0.101, "reflectance_below_the_gap": 0.182, "electronic_polarisability_Å3_per_formula_unit": 30.3, "static_permittivity_tensor": [[13.7, 0, 1.1], [0, 16.5, 0], [1.1, 0, 13.8]], "electronic_permittivity_tensor": [[6.23, 0, -0.02], [0, 6.41, 0], [-0.02, 0, 5.91]], "born_charges_e": [{"site": "Y1", "mean": 3.68, "tensor": [[2.78, 0, -0.43], [0, 4.14, 0], [-0.38, 0, 4.13]]}, {"site": "Y2", "mean": 3.6, "tensor": [[4.26, 0, 0.58], [0, 3.48, 0], [0.58, 0, 3.07]]}, {"site": "N", "mean": -3.64, "tensor": [[-3.06, 0, -0.79], [0, -3.52, 0], [-0.69, 0, -4.33]]}, {"site": "Se", "mean": -2.37, "tensor": [[-2.7, 0, 0.32], [0, -2.78, 0], [0.28, 0, -1.64]]}, {"site": "S", "mean": -2.54, "tensor": [[-2.55, 0, 0.65], [0, -2.63, 0], [0.42, 0, -2.46]]}], "infrared_active_frequencies_cm-1": [86, 114, 145, 164, 192, 217, 228, 235, 267, 351, 477, 580], "permittivity_that_each_adds": [1.4, 0.38, 0.26, 0.87, 1.13, 0.17, 0.17, 0.84, 0.71, 1.28, 0.45, 0.8], "other_optical_frequencies_cm-1": [90, 95, 110, 148, 160, 169, 175, 227, 258, 394, 410, 658], "highest_polar_longitudinal_frequency_cm-1": 694}, "structure": {"cell": {"a": 13.254, "b": 3.905, "c": 10.077, "beta": 129.8}, "sites": [["Y", "4i", 0.241, 0, 0.3561], ["Y", "4i", 0.4415, 0, 0.1438], ["N", "4i", 0.3531, 0, 0.6403], ["Se", "4i", 0.165, 0, 0.7725], ["S", "2a", 0, 0, 0]], "relaxed_in": "r²SCAN", "starting_structure": "a calculated one, made by putting other elements into a structure from the Materials Project or the Crystallography Open Database and relaxing it with the learned potential PET-OMat"}, "ground_state": {"method": "r²SCAN", "program": "dft", "energy_above_hull_meV_per_atom": 0, "magnetic_order": "none"}, "notes_on_the_results": {"notes": ["The k-mesh may be coarse for the vibrations. It wasn't refined further, since a small error in their forces would change the static permittivity by under 4%.", "Of the 8.47 that the ions add to the mean permittivity, 1.40 comes from the vibration at 86 cm⁻¹ (kinetic energy 68% Se and 28% Y), 1.28 from that at 351 cm⁻¹ (91% N) and 1.13 from that at 192 cm⁻¹ (59% Se and 41% Y). The polar vibrations' mean frequency, weighted by what each adds and taken over inverse squares, is 157 cm⁻¹.", "The lowest optical vibration's kinetic energy is 68% Se and 28% Y, and the highest one's 96% N.", "The structure's symmetry forbids piezoelectricity."]}, "run_times": {"this_property": ["r²SCAN DFPT Γ-point phonons, permittivity and Born charges with their ground state (9 atoms, 81 k-points, further k-points of its own for the field's response): 26 s on 16 vCPUs (AMD EPYC)."]}}